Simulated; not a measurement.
{"formula": "Cs3Li2PuCl9", "space_group": "P-3m1", "property": "refractive index and optical absorption", "method": {"name": "r²SCAN+rVV10 by independent particles, moved to HSE06's gap, without excitons, local fields, phonons or spin–orbit coupling", "program": "dft", "known_error": "We have no test on magnets, and in our tests on 54 other crystals with direct gaps over 1.2 eV, it missed the refractive index measured below the gap by 3% on average."}, "notes": ["Spin–orbit coupling, which is left out, splits a partly filled f shell, and may change the gap and this spectrum markedly.", "The onsets share the error of HSE06's gap. We have no test on such magnets, and in our tests on four magnetic dioxides of actinides HSE06 missed the measured gap by 0.3 eV on average.", "The remaining notes are on the crystal's structure and ground state.", "A partly filled 5f shell has several states in r²SCAN, and a calculation can end in one that is up to 0.1 eV per atom above the lowest, with another gap and another ranking of the magnetic orders.", "r²SCAN puts the filled 5f levels of plutonium too high and the empty ones too low, so the real gap may be much wider than r²SCAN's, as it was by 1.5 to 2 eV in our tests of three dioxides.", "r²SCAN+rVV10 can choose the wrong magnetic order, or give one to a crystal that really has none."], "caution": "Some of these results are doubtful; see the notes after them.", "structure": {"cell": {"a": 7.316, "c": 9.197}, "sites": [["Cs", "1a", 0, 0, 0], ["Cs", "2d", "1/3", "2/3", 0.306], ["Li", "2d", "1/3", "2/3", 0.895], ["Pu", "1b", 0, 0, 0.5], ["Cl", "3e", 0.5, 0, 0], ["Cl", "6i", 0.1664, 0.8336, 0.6642]], "relaxed_in": "r²SCAN+rVV10", "starting_structure": "a calculated one from the Alexandria database"}, "values": {"refractive_index_at_long_wavelengths": 1.76, "electronic_permittivity": 3.09, "refractive_index_at_589_nm": 1.82, "refractive_index_at_589_nm_by_polarisation": {"across c": 1.81, "along c": 1.85}, "birefringence_at_long_wavelengths": 0.028, "birefringence_at_589_nm": 0.047, "abbe_number": null, "onset_of_direct_absorption_at_1_per_μm_eV": 2.52, "onset_above_band_gap_eV": 0.47, "onset_of_direct_absorption_at_10_per_μm_eV": 4.72, "direct_absorption_at_589_nm_per_μm": 0.18, "efficiency_of_an_ideal_solar_cell_0.5_μm_thick_by_direct_absorption_percent": 11.8}, "ground_state": {"method": "r²SCAN+rVV10", "program": "dft", "energy_above_hull_meV_per_atom": 12, "magnetic_order": "ferromagnetic", "kind_of_order_is_decided_in_this_method": false}, "notes_on_the_results": {"notes": ["Every transition is moved up by 1.09 eV, which makes the least direct gap 2.05 eV, as in HSE06. That is also its band gap.", "The transition across r²SCAN+rVV10's least direct gap, at A, is weak: its Kane energy 2|p|²/m is 0.01 eV, as a mean over polarisations (0.02 across c and 0.00 along c). That is summed over the 3 transitions within about 0.03 eV of the lowest. No transition at that point up to 3.0 eV higher has a mean Kane energy of 1 eV.", "Direct absorption that is under 1 per μm, but can still matter in a thick piece, begins at the least direct gap of 2.05 eV.", "Some polarisation reaches 1 per μm at 2.30 eV, and at 2.53 eV all of them do, a spread of 0.23 eV. By axis, it is first reached at 2.53 eV across c and 2.30 eV along c. In between, the strongest absorption falls back to 1.1 per μm, at 2.40 eV.", "Up to 9 eV, the mean ε₂, smoothed by 0.1 eV, has 5 peaks, of which the lowest in energy and the most prominent are 0.31 at 2.9 eV, 0.63 at 3.8 eV, 1.3 at 5.5 eV and 1.7 at 6.5 eV.", "Light of 589 nm lies above the direct gap, so the index there is the real part of a complex one, which we haven't tested and which can change fast with the wavelength. The mean index rises by 0.0633 from 656 to 486 nm, for an Abbe number of 13.0, which doesn't count, since the crystal absorbs at or near those wavelengths.", "Sunlight (AM1.5G) offers 13.5 mA/cm² above the band gap of 2.05 eV, of which a film 500 nm thick on a mirror, with no reflection at its front, absorbs 7.4. With only the radiative loss of a perfect absorber with that gap, a film's efficiency would be 11.8%. That is as uncertain as the absorption near the edge.", "The shift exceeds the gap that it corrects, so the strength of the absorption near the edge is uncertain. Where that absorption is strong, the index is uncertain too, even at long wavelengths. In a magnet one shift for all transitions is crude, and those within an ion's own shell, which colour many such crystals, are missing. With Pu, spin–orbit coupling could lower the edge by anything from almost nothing to about 1.2 eV, and no value from this spectrum is corrected for that. If p, d or f levels of Pu form a band edge, spin–orbit coupling mixes them, which can brighten a weak or forbidden transition, though not one that parity forbids, and can shrink the spread between polarisations. r²SCAN+rVV10 misplaces the f levels of Pu, so the transitions from or to them are unreliable.", "The remaining notes are on the crystal's structure and ground state.", "The ground state's moments on plutonium are the spins alone, without the orbital moments that spin–orbit coupling brings. The real moments on plutonium, and their order, may be quite different, or they may vanish.", "The magnetic order is undecided, since the lowest states are too close to rank with confidence. The spins lie 7.3 Å or more apart and hardly couple, so they would be paramagnetic at all but the lowest temperatures."]}, "run_times": {"this_property": ["HSE06 single point with band energies, 2 runs (15 atoms, 18 k-points, bands at 2 k-points, spin-polarised): 5.7 to 8.4 min each on 16 vCPUs (Intel Xeon).", "PBEsol+U single point, 2 runs (15 atoms, 9 k-points, spin-polarised): 12 to 27 s each on 4 vCPUs (Intel Xeon).", "PBEsol+U search for the lowest filling of the orbitals (15 atoms, 9 k-points, spin-polarised, light settings): 2.0 min on 4 vCPUs (Intel Xeon).", "r²SCAN+rVV10 single point with independent-particle optics, 2 runs (15 atoms, 144 k-points, spin-polarised): 75 s (1 k-point for the optics, 36 empty bands) and 8.1 min (88 empty bands, k·p interpolation between the k-points) on 16 vCPUs (Intel Xeon).", "Together these used 6.4 vCPU-hours."]}}